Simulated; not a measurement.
{"formula": "Rb3BAs2", "space_group": "C2/c", "property": "pair of antisites", "of": {"defect": "As and B on each other's sites", "charge": 0}, "method": {"name": "r²SCAN+rVV10 supercell, relaxed in a fixed cell", "program": "our DFT code", "known_error": "It wasn't checked against measurement; in our tests larger cells changed it by up to 0.52 eV, and may change it by more where the two atoms aren't neighbours or leave their sites."}, "notes": ["Two nearby atoms of unlike elements, from among As, B and Rb, were exchanged in a supercell of 60 atoms that repeats every 13.1 Å, and all atoms were relaxed in the fixed cell.", "Only the neutral defect was calculated, though in a crystal with a gap a charged one may cost less.", "An element's sites are numbered in the order in which the structure lists them.", "The remaining notes are on the crystal's structure and ground state.", "The gap in r²SCAN+rVV10 is typically 20 to 30% too narrow, by our tests."], "structure": {"cell": {"a": 9.693, "b": 9.356, "c": 9.621, "beta": 111.25}, "sites": [["Rb", "4e", 0, 0.1502, 0.25], ["Rb", "8f", 0.2058, 0.447, 0.9833], ["B", "4e", 0, 0.7833, 0.25], ["As", "8f", 0.126, 0.2201, 0.6421]], "relaxed_in": "r²SCAN+rVV10", "starting_structure": "a calculated one from the Materials Project"}, "values": {"energy_to_exchange_two_nearby_atoms_eV": 2.82}, "ground_state": {"method": "r²SCAN+rVV10", "program": "our DFT code", "energy_above_hull_meV_per_atom": 0, "magnetic_order": "none"}, "repeats": [{"of": "a swap", "report": ["Swap, by VASP in r²SCAN+rVV10, with the atoms where our DFT code left them: 2.81 eV.", "It ran on the relaxation's k-points, where it gave 2.81 eV, and takes the first calculation's correction for finer ones. Its own bands weren't checked for crowding by electrons or holes.", "The repeat keeps the first calculation's atoms and supercell, so it doesn't show whether a lower form was missed, or test the supercell's size."]}], "notes_on_the_results": {"notes": ["The cheapest pair that stays exchanged is As–B (1.87 Å), whose exchange takes 2.82 eV.", "The mean distance to the atoms that were nearest to each site goes from 1.87 to 1.84 Å with B on As's site (1 As) and from 1.87 to 2.10 Å with As on B's site (1 B and 1 As, which end at 1.84 to 2.35 Å). Those atoms are each site's nearest before the swap, and needn't be so afterwards.", "The crystal's gap in r²SCAN+rVV10 is 1.81 eV, and the swap leaves no level deep in it, and no free electrons or holes.", "A learned potential (PET-OMat) gave DFT its first guesses, and looked for other minima only for other pairs. Also relaxed: B–Rb1 (5.00 Å), 1.05 eV higher; As–Rb2 (3.67 Å), 1.17 eV higher; As–Rb2 (3.72 Å), 1.29 eV higher; As–Rb2 (4.11 Å), 1.64 eV higher; As–Rb1 (3.94 Å), 1.71 eV higher; As–Rb1 (3.58 Å), 1.88 eV higher; As–Rb1 (3.60 Å), 1.97 eV higher; B–Rb1 (4.85 Å), 1.98 eV higher. As–Rb2 (3.75 Å), B–Rb2 (3.23 Å), B–Rb2 (3.43 Å), As–Rb2 (3.47 Å) and B–Rb1 (3.43 Å) don't count, since on relaxing one of the two atoms goes back to its own site. Further pairs were relaxed only with that potential, which puts As–Rb1 (6.18 Å) higher, though it can misrank them, but can't rule out As–Rb1 (6.43 Å), As–Rb1 (6.63 Å), As–Rb1 (6.94 Å) and B–Rb2 (4.92 Å)."]}, "run_times": {"this_property": ["The learned potential PET-OMat, relaxations of a supercell with an antisite pair, 2 runs (60 atoms): 94 s (8 defect positions) and 1.7 min (11 defect positions) on 16 vCPUs.", "Our DFT code, r²SCAN+rVV10 relaxation in a fixed cell, 16 runs (60 atoms, 4 k-points): from 21 s (4 steps) to 6.4 min (28 steps) on 16 vCPUs, summing to 35 min.", "Our DFT code, r²SCAN+rVV10 single point, 30 runs (60 atoms): from 19 s to 1.7 min (both of those: 4 k-points, spin-polarised) on 16 vCPUs, summing to 21 min.", "Our DFT code, r²SCAN+rVV10 single point, 2 runs (12 atoms): 16 s (20 k-points) and 24 s (40 k-points) on 4 vCPUs (Intel Xeon).", "Together these used 16 vCPU-hours.", "Its runs, timed or not, include those on the perfect crystal."]}}